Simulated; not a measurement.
{"formula": "Rb4OBrCl", "space_group": "Cmcm", "property": "electric field gradients and quadrupole couplings", "method": {"name": "r²SCAN+rVV10", "program": "dft", "known_error": "In our tests on 74 crystals, 83 quadrupole couplings of various elements lay typically 10% from the measured ones, and within 25% four times in five, though small ones can be far off."}, "notes": ["The gradients are for atoms at rest. Vzz is the tensor's principal value of largest size. A coupling is the size of eQVzz/h, for the isotope's tabulated quadrupole moment Q (Stone, IAEA, INDC(NDS)-0833, 2021). A site's number counts its element's sites in the structure's order."], "caution": "The crystal's structure or ground state is in some doubt; see the notes after the results.", "values": {"sites": {"Rb1": {"Vzz_1e21_V_per_m2": -11.4, "asymmetry": 0.06, "isotope": "87Rb", "quadrupole_coupling_size_MHz": 36.9, "highest_NQR_line_MHz": 18.5}, "Rb2": {"Vzz_1e21_V_per_m2": -11.9, "asymmetry": 0.05, "isotope": "87Rb", "quadrupole_coupling_size_MHz": 38.4, "highest_NQR_line_MHz": 19.2}, "Rb3": {"Vzz_1e21_V_per_m2": -20.2, "asymmetry": 0.14, "isotope": "87Rb", "quadrupole_coupling_size_MHz": 65.1, "highest_NQR_line_MHz": 32.7}, "O": {"Vzz_1e21_V_per_m2": 1.37, "asymmetry": 0.01, "isotope": "17O", "quadrupole_coupling_size_MHz": 0.848, "highest_NQR_line_MHz": 0.254}, "Br": {"Vzz_1e21_V_per_m2": -3.0, "asymmetry": 0.16, "isotope": "79Br", "quadrupole_coupling_size_MHz": 22.4, "highest_NQR_line_MHz": 11.3}, "Cl": {"Vzz_1e21_V_per_m2": -1.15, "asymmetry": 0.19, "Vzz_axis": "along b (towards a neighbouring Rb)", "isotope": "35Cl", "quadrupole_coupling_size_MHz": 2.26, "highest_NQR_line_MHz": 1.14}}}, "structure": {"cell": {"a": 7.56, "b": 16.817, "c": 7.569}, "sites": [["Rb", "4c", 0, 0.089, 0.25], ["Rb", "4c", 0, 0.4045, 0.25], ["Rb", "8d", 0.25, 0.25, 0], ["O", "4c", 0, 0.2471, 0.25], ["Br", "4c", 0, 0.6072, 0.25], ["Cl", "4c", 0, 0.888, 0.25]], "relaxed_in": "r²SCAN+rVV10", "starting_structure": "a calculated one from the Alexandria database"}, "ground_state": {"method": "r²SCAN+rVV10", "program": "dft", "energy_above_hull_meV_per_atom": 35, "magnetic_order": "none"}, "notes_on_the_results": {"notes": ["By Löwdin's projections, Cl's p orbital along the axis of Vzz holds 1.93 electrons, and the two across it 1.93 each on average. These counts move charge from anions to cations, so they compare only between sites with like neighbours, and to about 0.03 electron. In our tests an imbalance of under 0.2 electron followed the gradient poorly.", "The remaining notes are on the crystal's structure and ground state.", "At its size, the gap in r²SCAN+rVV10 is typically 20 to 40% too narrow, by our tests, and can be under half the real one."]}, "run_times": {"this_property": ["r²SCAN+rVV10 single point with electric field gradients (14 atoms, 90 k-points): 42 s on 4 vCPUs (Intel Xeon).", "r²SCAN+rVV10 single point (14 atoms, 90 k-points): 59 s on 4 vCPUs (Intel Xeon).", "Together these used 6.7 vCPU-minutes."]}}